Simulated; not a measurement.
{"material": "ZrO2 with Al on 6.25% of the cation sites and compensating vacancies on 1.56% of the O sites, with the dopants filling adjacent cation planes in turn, normal to the polar phase's b axis, stress-free", "series": ["ZrO2 with 2 Al on cation sites and 1 anion vacancy, in a cell of 32 formula units, stress-free: the dopants' arrangement changes", "ZrO2 with 2 X on cation sites and 1 anion vacancy, in a cell of 32 formula units, with the dopants filling adjacent cation planes in turn, normal to the polar phase's b axis, stress-free: the element X changes", "ZrO2 with 2n Al on cation sites and n anion vacancies, in a cell of 32 formula units, with the dopants filling adjacent cation planes in turn, normal to the polar phase's b axis, stress-free: the number n changes"], "method": "Plane-wave PAW DFT in our DFT code, with static nuclei, in a neutral periodic cell of 32 formula units, Zr30Al2O63. Structures were searched with the learned potential PET-MAD, which also proposed the steps, and relaxed on r²SCAN+rVV10's forces at the k-point (¼, ¼, ¼). Values in r²SCAN, PBEsol and LDA are each relaxed again in that functional, on its own lattice, and HSE06's are single points on the r²SCAN+rVV10 structures. Energies, gaps and charges are taken on four k-points that include Γ, after a search for lower electronic states, which also tries spin in the main method, and in the others if the gap is narrow. A gap is between the last filled and the first empty level there, a defect's included. The smooth cutoff is centred at 570 eV, or 510 eV in HSE06. The cell's edges are free and its angles held, but for the monoclinic phase's own. The polar phase's long axis is a, its polar and spacer layers alternate along b, and its polar axis is c. Space groups are those of the pure oxides. Each phase was tested for a plateau by relaxing its atoms further, towards 0.001 eV/Å, and then its cell if they moved, and any fall of over 0.5 meV per formula unit was kept. Coordinations are Hoppe's effective ones, with their weighted bond lengths. PET-MAD tried each compensating vacancy or guest anion on each site in turn, separately in each stress-free phase. The search for the tetragonal phase leans against forms in which Hf and Zr lose their eighth bond, and of two searches for a sevenfold phase, one that keeps it whole is preferred to one that half collapses. Two cells' levels are lined up by the mean electrostatic potential at their O atoms. There is no vibrational, surface or interface energy.", "known_errors": ["The checks against measurements give mean differences, for r²SCAN+rVV10 unless another method is named. Our marks were set beforehand. A value's is in brackets, and changes between compositions or stresses have to be within 50% of their size, with 80% going the right way.", "The polar phase's lattice constants, against measured ones of HfO2 with Ce, Y or Zr and of ZrO2: 0.6% off on 16 values (mark 1%). This met our marks.", "The HSE06 gap, against a film of Hf0.5Zr0.5O2: 6% too high on 1 value (mark 10%). This met our marks.", "The tetragonal phase's energy over the monoclinic's at 0 K, against the heats of that change in hot HfO2 and ZrO2: 28% too high on 2 values (mark 30%); the change is 98% off. This missed our marks.", "Whether the dopants with which one lab found a high remanent polarisation (Y, La, Sr, Ba, Nd, Sm and Er) favour polar over monoclinic HfO2, at 6.25%, more than those with a low one (Al, Ga, In, Mg, Co and Ni): 42 of 42 pairs go the right way. This met our marks. The order within either group wasn't tested.", "Which way HfO2's phases move with more Y, Sr, Ba, Mg or Ce, against experiment: 5 of 6 go the right way. This met our marks. The wrong one is Mg's.", "Other dopants weren't checked, nor the effects of vacancies or strain.", "VASP's r²SCAN+rVV10 differs by 6% on 23 energies (of 36 meV per formula unit on average).", "In undoped crystals, on 33 energies (of 47 meV per formula unit on average), the differences from the RPA are 6% for r²SCAN+rVV10, 33% for r²SCAN, 13% for PBEsol, 35% for LDA and 50% for HSE06.", "A doped cell's stress-free phases are searched twice, the second time harder. So a lower form may remain.", "Another quasi-random arrangement of the dopants changed 84 energies between phases by 24% on average, and 28 meV per formula unit at most."], "energy_over_the_polar_phase_meV_per_formula_unit": {"monoclinic (P2₁/c)": {"r²SCAN+rVV10": -31.9, "r²SCAN": -46.0, "PBEsol": -48.3, "LDA": -36.3, "HSE06": -58.3, "methods_agree_on_the_sign": "yes"}, "antipolar orthorhombic (Pbca)": {"r²SCAN+rVV10": 2.1, "r²SCAN": 9.4, "PBEsol": 2.7, "LDA": -1.8, "HSE06": 14.4, "methods_agree_on_the_sign": "too close to tell"}, "tetragonal (P4₂/nmc)": {"r²SCAN+rVV10": -24.6, "r²SCAN": -14.9, "PBEsol": -21.5, "LDA": -44.9, "HSE06": -11.8, "methods_agree_on_the_sign": "yes"}}, "lowest_of_these": {"r²SCAN+rVV10": "monoclinic", "r²SCAN": "monoclinic", "PBEsol": "monoclinic", "LDA": "tetragonal", "HSE06": "monoclinic"}, "changes": {"from": "ZrO2 with Al on 6.25% of the cation sites and compensating vacancies on 1.56% of the O sites, stress-free", "the polar phase's own energy, in meV per formula unit": {"r²SCAN+rVV10": 8.4, "r²SCAN": 5.8, "PBEsol": 6.7, "LDA": 9.6, "HSE06": 3.7, "methods_agree_on_the_sign": "yes"}, "the monoclinic (P2₁/c) phase's energy over the polar phase's, in meV per formula unit": {"r²SCAN+rVV10": -4.9, "r²SCAN": -2.7, "PBEsol": -3.0, "LDA": -5.6, "HSE06": -0.1, "methods_agree_on_the_sign": "too close to tell"}, "the antipolar orthorhombic (Pbca) phase's energy over the polar phase's, in meV per formula unit": {"r²SCAN+rVV10": -6.3, "r²SCAN": -3.6, "PBEsol": -5.2, "LDA": -7.8, "HSE06": -1.3, "methods_agree_on_the_sign": "too close to tell"}, "the tetragonal (P4₂/nmc) phase's energy over the polar phase's, in meV per formula unit": {"r²SCAN+rVV10": -22.7, "r²SCAN": -16.6, "PBEsol": -21.5, "LDA": -30.9, "HSE06": -15.6, "methods_agree_on_the_sign": "yes"}, "the polar phase's gap, in eV": {"r²SCAN+rVV10": 0.06, "r²SCAN": 0.12, "PBEsol": 0.09, "LDA": 0.04, "HSE06": 0.1, "methods_agree_on_the_sign": "yes"}, "the polar phase's last filled and first empty levels, in eV": {"HSE06": [-0.02, 0.08]}}, "phases": {"polar orthorhombic (Pca2₁)": {"search": "PET-MAD relaxed 123 starts, of which 114 kept this phase, and r²SCAN+rVV10 refined 9.", "r²SCAN+rVV10": {"a_b_c_A": [5.267, 5.049, 5.084], "volume_per_cation_site_A3": 33.8, "by_element": {"Al": {"coordination": 5.2, "bond_A": 1.909, "bader_charge_e": 2.59}, "Zr": {"coordination": 6.5, "bond_A": 2.135, "bader_charge_e": 2.69}, "O": {"coordination": 3.2, "bond_A": 2.118, "bader_charge_e": -1.36}}, "mean_anion_shifts_from_fluorite_A": {"tetragonal_along_a": 0.363, "polar_along_c": 0.224, "antipolar_along_c": 0.243}, "rms_shift_from_the_pure_phase_A": 0.16}, "r²SCAN": {"a_b_c_A": [5.288, 5.059, 5.097]}, "PBEsol": {"a_b_c_A": [5.252, 5.04, 5.072]}, "LDA": {"a_b_c_A": [5.201, 5.006, 5.033]}, "gap_eV": {"r²SCAN+rVV10": 4.1, "r²SCAN": 4.18, "PBEsol": 3.68, "LDA": 3.64, "HSE06": 5.26}, "lowest_sites_found": [{"what": "anion vacancy", "bonded_sites": ["Al", "Zr", "Zr"], "nearest_dopant_A": 2.0}]}, "monoclinic (P2₁/c)": {"search": "PET-MAD relaxed 91 starts, of which 91 kept this phase, and r²SCAN+rVV10 refined 7.", "r²SCAN+rVV10": {"a_b_c_A": [5.324, 5.124, 5.178], "angles_deg": [90.0, 90.0, 99.2], "volume_per_cation_site_A3": 34.86, "by_element": {"Al": {"coordination": 4.6, "bond_A": 1.886, "bader_charge_e": 2.59}, "Zr": {"coordination": 6.5, "bond_A": 2.132, "bader_charge_e": 2.68}, "O": {"coordination": 3.3, "bond_A": 2.115, "bader_charge_e": -1.36}}}, "r²SCAN": {"a_b_c_A": [5.346, 5.141, 5.185], "angles_deg": [90.0, 90.0, 99.2]}, "PBEsol": {"a_b_c_A": [5.303, 5.113, 5.176], "angles_deg": [90.0, 90.0, 99.5]}, "LDA": {"a_b_c_A": [5.249, 5.072, 5.142], "angles_deg": [90.0, 90.0, 99.4]}, "gap_eV": {"r²SCAN+rVV10": 4.08, "r²SCAN": 4.17, "PBEsol": 3.64, "LDA": 3.59, "HSE06": 5.18}, "last_filled_and_first_empty_levels'_shifts_from_the_polar_phase_eV": {"HSE06": [0.04, -0.03]}, "lowest_sites_found": [{"what": "anion vacancy", "bonded_sites": ["Al", "Zr", "Zr"], "nearest_dopant_A": 2.1}]}, "antipolar orthorhombic (Pbca)": {"search": "PET-MAD relaxed 91 starts, of which 91 kept this phase, and r²SCAN+rVV10 refined 13.", "r²SCAN+rVV10": {"a_b_c_A": [5.232, 5.021, 5.069], "volume_per_cation_site_A3": 33.29, "by_element": {"Al": {"coordination": 5.1, "bond_A": 1.932, "bader_charge_e": 2.59}, "Zr": {"coordination": 6.7, "bond_A": 2.143, "bader_charge_e": 2.69}, "O": {"coordination": 3.3, "bond_A": 2.125, "bader_charge_e": -1.36}}}, "r²SCAN": {"a_b_c_A": [5.242, 5.035, 5.083]}, "PBEsol": {"a_b_c_A": [5.222, 5.01, 5.057]}, "LDA": {"a_b_c_A": [5.183, 4.974, 5.016]}, "gap_eV": {"r²SCAN+rVV10": 4.1, "r²SCAN": 4.13, "PBEsol": 3.63, "LDA": 3.6, "HSE06": 5.21}, "last_filled_and_first_empty_levels'_shifts_from_the_polar_phase_eV": {"HSE06": [-0.05, -0.09]}, "lowest_sites_found": [{"what": "anion vacancy", "bonded_sites": ["Al", "Zr", "Zr"], "nearest_dopant_A": 2.1}]}, "tetragonal (P4₂/nmc)": {"search": "PET-MAD relaxed 91 starts, of which 91 kept this phase, and r²SCAN+rVV10 refined 7.", "r²SCAN+rVV10": {"a_b_c_A": [5.13, 5.078, 5.071], "volume_per_cation_site_A3": 33.02, "by_element": {"Al": {"coordination": 4.0, "bond_A": 1.809, "bader_charge_e": 2.58}, "Zr": {"coordination": 6.8, "bond_A": 2.157, "bader_charge_e": 2.7}, "O": {"coordination": 3.2, "bond_A": 2.121, "bader_charge_e": -1.37}}, "rms_shift_from_the_pure_phase_A": 0.19, "share_of_Hf_and_Zr_with_eight_bonds_of_those_that_vacancies_allow": 0.99}, "r²SCAN": {"a_b_c_A": [5.159, 5.085, 5.081]}, "PBEsol": {"a_b_c_A": [5.096, 5.073, 5.062]}, "LDA": {"a_b_c_A": [5.041, 5.04, 5.025]}, "gap_eV": {"r²SCAN+rVV10": 4.46, "r²SCAN": 4.48, "PBEsol": 3.92, "LDA": 3.95, "HSE06": 5.6}, "last_filled_and_first_empty_levels'_shifts_from_the_polar_phase_eV": {"HSE06": [-0.06, 0.29]}, "lowest_sites_found": [{"what": "anion vacancy", "bonded_sites": ["Zr", "Zr", "Zr", "Zr"], "nearest_dopant_A": 5.4}]}, "non-polar orthorhombic (Pbcn)": {"search": "PET-MAD relaxed 155 starts, of which 16 kept this phase, and r²SCAN+rVV10 refined 4.", "not_found": "In r²SCAN+rVV10 it relaxed to a structure nearer to the tetragonal phase. It ended 0.19 Å rms from the pure tetragonal phase, with 0 atoms over 0.7 Å from its sites, and 14% of the way to the polar phase. That end lies at -24.6 meV per formula unit from the polar phase."}}, "r²SCAN+rVV10_structure_of_the_polar_phase": {"cell_A": [[10.535, 0.0, 0.0], [0.0, 10.098, 0.0], [0.0, 0.0, 10.168]], "fractional_positions": {"Al": "0.0555 0.0329 0.0300; 0.0252 0.9962 0.5098", "Zr": "0.9883 0.2367 0.2475; 0.9841 0.2345 0.7410; 0.0100 0.5114 0.0004; 0.0132 0.5046 0.4942; 0.9845 0.7540 0.2542; 0.9903 0.7374 0.7340; 0.2336 0.0021 0.2642; 0.2268 0.0062 0.7570; 0.2656 0.2468 0.9995; 0.2566 0.2417 0.5035; 0.2316 0.5106 0.2452; 0.2334 0.5066 0.7497; 0.2594 0.7460 0.9985; 0.2636 0.7412 0.4994; 0.5148 0.0122 0.9975; 0.5096 0.0106 0.4988; 0.4838 0.2455 0.2513; 0.4842 0.2412 0.7456; 0.5109 0.5051 0.9998; 0.5157 0.5078 0.4998; 0.4819 0.7400 0.2499; 0.4826 0.7420 0.7494; 0.7331 0.0055 0.2456; 0.7355 0.0090 0.7397; 0.7713 0.2398 0.9916; 0.7662 0.2380 0.4909; 0.7396 0.5022 0.2508; 0.7384 0.5046 0.7514; 0.7464 0.7400 0.0095; 0.7642 0.7479 0.5004", "O": "0.1503 0.1435 0.1371; 0.0967 0.1301 0.3890; 0.1384 0.1402 0.6354; 0.1070 0.1461 0.8902; 0.0697 0.4070 0.1679; 0.1771 0.4022 0.4160; 0.0722 0.4026 0.6654; 0.1809 0.4120 0.9251; 0.1323 0.6482 0.1241; 0.1128 0.6428 0.3742; 0.1344 0.6411 0.6226; 0.1089 0.6460 0.8725; 0.0671 0.9151 0.1731; 0.1737 0.9051 0.4338; 0.0637 0.9083 0.6699; 0.1495 0.9074 0.9316; 0.3940 0.1095 0.1265; 0.3562 0.1129 0.3782; 0.3838 0.1059 0.6266; 0.3588 0.1081 0.8766; 0.3215 0.3486 0.1723; 0.4285 0.3430 0.4294; 0.3188 0.3439 0.6758; 0.4308 0.3425 0.9222; 0.3823 0.6102 0.1230; 0.3622 0.6067 0.3745; 0.3857 0.6084 0.6246; 0.3591 0.6100 0.8752; 0.3149 0.8435 0.1754; 0.4235 0.8480 0.4201; 0.3123 0.8411 0.6801; 0.4231 0.8492 0.9230; 0.6446 0.1396 0.1201; 0.6054 0.1389 0.3717; 0.6349 0.1440 0.6194; 0.6101 0.1422 0.8709; 0.5700 0.4059 0.1746; 0.6781 0.4052 0.4215; 0.5711 0.4089 0.6779; 0.6819 0.4109 0.9257; 0.6316 0.6366 0.1301; 0.6117 0.6448 0.3776; 0.6390 0.6421 0.6284; 0.6066 0.6429 0.8792; 0.5708 0.8972 0.1633; 0.6766 0.9074 0.4205; 0.5663 0.9054 0.6706; 0.6913 0.9081 0.9198; 0.9108 0.1119 0.0949; 0.8474 0.1261 0.3452; 0.8955 0.1004 0.5971; 0.8544 0.1198 0.8500; 0.8234 0.3442 0.1637; 0.9246 0.3514 0.4117; 0.8201 0.3419 0.6646; 0.9248 0.3613 0.9048; 0.8828 0.6108 0.1270; 0.8616 0.6174 0.3759; 0.8875 0.6033 0.6244; 0.8631 0.6434 0.8770; 0.8234 0.8476 0.1647; 0.9305 0.8602 0.4278; 0.8209 0.8401 0.6802"}}, "run_times": ["one phase's search with PET-MAD, and its r²SCAN+rVV10 relaxations in our DFT code, 10 runs (95 atoms): 360 to 1,748 s each on 8 vCPUs (AMD EPYC, AMD EPYC 9755, Intel Xeon).", "tighter r²SCAN+rVV10 relaxations of the phases in our DFT code, 4 runs (95 atoms): 54 to 109 s each on 8 vCPUs (AMD EPYC 9755, AMD EPYC 9845).", "r²SCAN+rVV10 single points in our DFT code, with a search for lower electronic states and Bader charges (95 atoms): 1,296 s on 8 vCPUs (AMD EPYC 9755).", "the phases, bands and saddle relaxed again in r²SCAN, in our DFT code, with steps from PET-MAD (95 atoms): 1,073 s on 8 vCPUs (AMD EPYC 9755).", "tighter r²SCAN relaxations of the phases in our DFT code (95 atoms): 272 s on 8 vCPUs (AMD EPYC 9755).", "r²SCAN single points in our DFT code, with a search for lower electronic states (95 atoms): 649 s on 8 vCPUs (AMD EPYC 9755).", "the phases, bands and saddle relaxed again in PBEsol, in our DFT code, with steps from PET-MAD (95 atoms): 818 s on 8 vCPUs (AMD EPYC 9755).", "tighter PBEsol relaxations of the phases in our DFT code (95 atoms): 124 s on 8 vCPUs (AMD EPYC 9755).", "PBEsol single points in our DFT code, with a search for lower electronic states (95 atoms): 136 s on 8 vCPUs (AMD EPYC 9755).", "the phases, bands and saddle relaxed again in LDA, in our DFT code, with steps from PET-MAD (95 atoms): 972 s on 8 vCPUs (AMD EPYC 9755).", "tighter LDA relaxations of the phases in our DFT code (95 atoms): 118 s on 8 vCPUs (AMD EPYC 9755).", "LDA single points in our DFT code, with a search for lower electronic states (95 atoms): 109 s on 8 vCPUs (AMD EPYC 9755).", "HSE06 single points in our DFT code, with a search for lower electronic states (95 atoms): 45 s on one H100."]}